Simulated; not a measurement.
{"formula": "SrHfF6", "space_group": "Cmme", "property": "dielectric response", "method": {"name": "r²SCAN perturbation theory, at 0 K", "program": "dft", "known_error": "In our tests against measurements, in r²SCAN, electronic permittivities under 5, in transition metals' compounds, were typically 10% off (4 crystals), and static ones under 20 were 4% off (85, mostly measured at room temperature)."}, "notes": ["The indices and the reflectance, at normal incidence, hold well below the gap and above the vibrations, and the polarisability is by Clausius and Mossotti's relation. A single permittivity is a mean over directions, and the single index and the reflectance follow from the mean electronic permittivity. The principal indices are listed lowest first, and the birefringence is their spread.", "Tensors have x along a and y in the plane of a and b, and a Born tensor is that of the atom at its site's listed position, with a row for each direction of the field. An element's sites are numbered in the structure's order.", "The listed frequencies are harmonic, at Γ and transverse, with each degenerate set given once, and a negative one is imaginary. Stability away from Γ wasn't calculated.", "The values leave out spin–orbit coupling.", "The remaining notes are on the crystal's structure and ground state.", "The gap of a halide in r²SCAN is typically 25 to 35% too narrow, by our tests."], "caution": "Some of these results are doubtful; see the notes after them.", "values": {"static_permittivity": 10.1, "electronic_permittivity": 2.35, "ionic_permittivity": 7.76, "refractive_index": 1.53, "principal_refractive_indices": [1.528, 1.533, 1.539], "birefringence": 0.011, "reflectance_below_the_gap": 0.044, "electronic_polarisability_Å3_per_formula_unit": 8.09, "static_permittivity_tensor": [[14.0, 0, 0], [0, 8.41, 0], [0, 0, 7.91]], "electronic_permittivity_tensor": [[2.37, 0, 0], [0, 2.35, 0], [0, 0, 2.34]], "born_charges_e": [{"site": "Sr", "mean": 2.65, "tensor": [[2.41, 0, 0], [0, 2.8, 0], [0, 0, 2.73]]}, {"site": "Hf", "mean": 4.56, "tensor": [[4.84, 0, 0], [0, 4.43, 0], [0, 0, 4.42]]}, {"site": "F1", "mean": -1.19, "tensor": [[-1.73, 0, 0], [0, -0.95, -0.32], [0, -0.34, -0.9]]}, {"site": "F2", "mean": -1.2, "tensor": [[-0.95, 0.17, -0.21], [0.22, -1.33, 0.66], [-0.22, 0.65, -1.34]]}], "infrared_active_frequencies_cm-1": [95, 119, 123, 137, 165, 172, 179, 218, 218, 295, 298, 340, 358, 401, 462, 484, 487], "permittivity_that_each_adds": [1.29, 0.77, 1.04, 0.66, 0.42, 1.75, 0.58, 0.0, 0.01, 0.12, 0.16, 0.07, 0.14, 0.17, 0.31, 0.24, 0.02], "other_optical_frequencies_cm-1": [-18, 77, 102, 115, 128, 135, 146, 149, 160, 190, 196, 197, 212, 231, 239, 256, 280, 302, 366, 376, 403, 441, 445, 489, 491, 493, 576, 581], "highest_polar_longitudinal_frequency_cm-1": 581}, "structure": {"cell": {"a": 7.502, "b": 10.926, "c": 5.321}, "sites": [["Sr", "4g", 0, 0.25, 0.4527], ["Hf", "4a", 0.25, 0, 0], ["F", "8m", 0, 0.0756, 0.1535], ["F", "16o", 0.189, 0.1279, 0.7395]], "relaxed_in": "r²SCAN", "starting_structure": "a calculated one from the Open Quantum Materials Database"}, "ground_state": {"method": "r²SCAN", "program": "dft", "energy_above_hull_meV_per_atom": 0, "magnetic_order": "none"}, "notes_on_the_results": {"notes": ["Of the 7.76 that the ions add to the mean permittivity, 1.75 comes from the vibration at 172 cm⁻¹ (kinetic energy 78% F and 21% Hf), 1.29 from that at 95 cm⁻¹ (73% Sr, 14% F and 13% Hf) and 1.04 from that at 123 cm⁻¹ (60% F and 38% Sr).", "The lowest optical vibration's kinetic energy is 100% F, and the highest one's 100% F.", "The lowest frequency is too near zero to tell whether the crystal would distort, since for such a vibration a real one under 29 cm⁻¹ can't be told from an imaginary one.", "By site, the lowest vibration's kinetic energy is 85% F2 and 14% F1.", "The structure's symmetry forbids piezoelectricity."]}, "run_times": {"this_property": ["r²SCAN DFPT Γ-point phonons, permittivity and Born charges with their ground state (16 atoms, 54 k-points, further k-points of its own for the field's response): 23 s on 16 vCPUs (AMD EPYC)."]}}